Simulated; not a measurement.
{"formula": "BaAu2F12", "space_group": "P-43m", "property": "large polarons", "method": {"name": "r²SCAN, by Fröhlich's model and Feynman's solution of it, from the band masses, the Born charges and the vibrations at Γ", "program": "dft", "known_error": "In our tests on six simple semiconductors and halides, the electrons' coupling lay within 20% of the value that follows from measurements in five (listed by Devreese, arXiv:cond-mat/0004497) and was half of it in CuCl (whose measured phonon we took from memory), and holes, edges of d or f bands and compounds of Pb, Bi or Po weren't tested."}, "notes": ["The values leave out spin–orbit coupling.", "The remaining notes are on the crystal's structure and ground state.", "A real form can lie above another if it is made at high pressure or temperature. DFT can also misrank two forms, as r²SCAN puts rutile above anatase, and hcp Co above bcc.", "In our tests on compounds of Rh, Ir, Pd, Pt or Au with oxygen or a halogen, the gap in r²SCAN was typically 30 to 50% narrower than HSE06's, which may itself be too wide.", "With spin–orbit coupling a gap in r²SCAN is usually too narrow, so it needn't be nearer the real one than the gap without."], "caution": "The crystal's structure or ground state is in some doubt; see the notes after the results.", "values": {"electron_frohlich_coupling": null, "electron_polaron_binding_meV": null, "electron_polaron_mass_m_e": null, "hole_frohlich_coupling": null, "hole_polaron_binding_meV": null, "hole_polaron_mass_m_e": null, "mean_longitudinal_polar_phonon_meV": null}, "structure": {"cell": {"a": 10.267}, "sites": [["Ba", "1a", 0, 0, 0], ["Ba", "3d", 0.5, 0, 0], ["Au", "4e", 0.2141, 0.2141, 0.2141], ["Au", "4e", 0.7164, 0.7164, 0.7164], ["F", "12i", 0.0858, 0.0858, 0.2654], ["F", "12i", 0.1578, 0.1578, 0.6496], ["F", "12i", 0.3356, 0.3356, 0.1507], ["F", "12i", 0.4049, 0.4049, 0.7804]], "relaxed_in": "r²SCAN", "starting_structure": "a measured one from the Crystallography Open Database"}, "ground_state": {"method": "r²SCAN", "program": "dft", "energy_above_hull_meV_per_atom": 39, "magnetic_order": "none"}, "notes_on_the_results": {"notes": ["A vibration at Γ is imaginary, at 55i cm⁻¹, so the crystal would distort. That vibration's kinetic energy is 98% F. The model can't be solved with that vibration. ε∞, which doesn't depend on the vibrations, is 2.33.", "The remaining notes are on the crystal's structure and ground state.", "The crystal's relaxation moved far from the starting structure.", "Its volume ends 12% larger than in the measured structure from which it began, which is beyond the usual error.", "The crystal lies 39 meV per atom above another structure of this formula, one built by analogy with a form of BaSb₂F₁₂, in space group P1.", "The ground state's band edges weren't searched for again with spin–orbit coupling, so its gap with that may be too wide."]}, "run_times": {"this_property": ["r²SCAN DFPT Γ-point phonons, permittivity and Born charges with their ground state (60 atoms, 3×3×3 k-mesh, further k-points of its own for the field's response): 8.0 min on 16 vCPUs (AMD EPYC).", "r²SCAN single point with band energies, 2 runs (60 atoms, 3×3×3 k-mesh): 1.9 min (bands at 56 k-points) and 2.0 min (bands at 49 k-points) on 16 vCPUs (AMD EPYC).", "Together these used 3.2 vCPU-hours."]}}